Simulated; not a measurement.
{"formula": "YPdIn", "space_group": "P-62m", "property": "surface energy and work function", "of": {"face": "(1 1 -2 1)", "terminations": ["2 Pd, with 2 Y at 0.25 Å beneath it as cut", "PdIn, with Y at 0.47 Å beneath it as cut"]}, "method": {"name": "r²SCAN on a slab", "program": "dft", "known_error": "In our r²SCAN tests, work functions were 0.2 eV too low on average and up to 0.7 (37 faces of 16 crystals), and five elements' mean surface energies within 21% of measurement; compounds' are untested."}, "notes": ["The surface stress is rough: in our test on one face of a metal, it went from 0.8 to 1.9 N/m with the mesh and the thickness.", "The slab's two sides differ, so its energy and stress are their means, and any pair of numbers is in the order of the terminations.", "The slab is bare and stoichiometric. A learned potential (PET-OMat) chose its cut and starting positions, from which r²SCAN relaxed it, with its middle held. A reconstruction may have been missed, and no other thickness was tried."], "caution": "The crystal's structure or ground state is in some doubt; see the notes after the results.", "values": {"mean_surface_energy_J_per_m2": 1.14, "work_function_eV": [3.58, 4.05], "mean_tensile_surface_stress_averaged_over_directions_N_per_m": 1.1, "outer_atoms_move_out_from_slab_middle_A": [{"Pd": -0.25}, {"In": 0.03, "Pd": -0.1}]}, "structure": {"cell": {"a": 7.7, "c": 3.814}, "sites": [["Y", "3f", 0.4078, 0, 0], ["Pd", "1a", 0, 0, 0], ["Pd", "2d", "1/3", "2/3", 0.5], ["In", "3g", 0.7408, 0, 0.5]], "relaxed_in": "r²SCAN", "starting_structure": "a calculated one from the Materials Project", "slab": {"atoms": 36, "thickness_A": 10.8, "surface_cell": {"a": 8.59, "b": 8.59, "gamma": 101.8}}}, "ground_state": {"method": "r²SCAN", "program": "dft", "energy_above_hull_meV_per_atom": 0, "magnetic_order": "none"}, "notes_on_the_results": {"notes": ["The cut breaks 12.5 Y–In (3.20 to 3.35 Å), 9.7 Y–Pd (3.01 to 3.14 Å) and 6.9 Pd–In (2.76 to 2.89 Å) bonds per nm², for the two new faces together.", "The remaining notes are on the crystal's structure and ground state.", "Learned potentials relaxed some other structures of this formula and put them higher, and DFT didn't calculate them, so one may still be lower."]}, "run_times": {"this_property": ["The learned potential PET-OMat, first guess at the structure, which DFT may not use (9 atoms): 9 s on 4 vCPUs (Intel Xeon).", "The learned potential PET-OMat, screening and relaxations of candidate slabs, 3 runs (at most 112 atoms): from 37 s (1 face) to 2.2 min (10 faces) on 16 vCPUs, summing to 3.9 min.", "r²SCAN relaxation in a fixed cell, 5 runs (cell with vacuum): from 36 s (18 atoms, 50 k-points, 5 steps) to 2.0 min (36 atoms, 30 k-points, 6 steps) on 16 vCPUs (AMD EPYC), summing to 5.4 min.", "r²SCAN single point, 6 runs: from 46 s (18 atoms, 120 k-points, cell with vacuum) to 1.8 min (36 atoms, 60 k-points, cell with vacuum) on 16 vCPUs (AMD EPYC), summing to 6.8 min.", "r²SCAN single point, 3 runs (9 atoms): from 1.7 min (1,200 k-points) to 2.0 min (1,176 k-points) on 4 vCPUs (AMD EPYC), summing to 5.7 min.", "Together these used 4.7 vCPU-hours.", "These runs were for 5 cuts of its faces together."]}}